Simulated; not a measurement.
{"material": "amorphous Al₀.₇Ti₀.₃O₁.₄₁N₀.₁₆ on GaN", "family": "amorphous insulators on GaN and silicon carbide", "design": {"channel": "GaN", "host": "Al", "guest": "Ti", "share": 0.3, "nitrogen": 0.1}, "what": "one periodic stack of amorphous Al₀.₇Ti₀.₃O₁.₄₁N₀.₁₆ and GaN(0001), with two interfaces", "formula": "Al35Ga120Ti15H18N129O78", "method": "Quenched from the melt with the learned potential PET-MAD, and partly relaxed in r²SCAN with the channel's inner planes held. The barriers use this stack's line-up, HSE06 edges for the channel, and dielectric-dependent PBE0 edges for the vibrating glass. The channel is two mirrored halves, whose backs are capped with hydrogen and face each other across a gap.", "check_against_measurements": {"summary": "Barriers for holes were compared with 18 photoemission values from three groups, mostly of simple oxides on GaN. A change of insulator within one group's values was 0.63 eV off, against 1.03 eV for predicting no change, but among the metal oxides alone it was hardly better than predicting no change. Barriers for electrons failed the same check (1.6 eV off, no better than no change), and oxynitrides, the interface's own dipole and the other properties are unchecked.", "properties": {"barrier for holes": {"bar": "missed, with an error in a change of 0.63 eV, where 0.5 was allowed and predicting no change gives 1.03", "least_change_taken_as_resolved": "0.65 eV"}}, "failed": {"barrier for electrons": "an error in a change of 1.63 eV, against a bar of 0.50 and 1.60 for predicting no change"}}, "known_limit": "Against 12 measured cases on GaN and SiC, ten of this method's conduction edges were within about 0.8 eV, as often high as low. MgO's was about 3 eV too low, and that of an oxide of Al and Ti 1.5 eV too high. So a change in the barrier for electrons between insulators was no better than predicting none.", "caveats": ["By our own rule, a cell is partly crystallised if its cations' strongest Bragg peak is over half a perfect crystal's. Glassy ones have 0.15 to 0.4 of it, and some lie between.", "The hybrid's gaps of these glasses can miss those of real films by about 2 eV either way. Silica's is 9.9 eV against a measured 8.9 (Afanas'ev and Stesmans, 2000), and MgO's barriers on GaN are 2.3 eV for holes and 0.1 for electrons, against a measured 1.2 and 2.8 (Supardan and colleagues, 2019)."], "why_null": "On GaN, this method put the conduction edge about 3 eV too low for MgO, and 1.5 eV too high for an oxide of Al and Ti, so it gives no barrier for electrons for insulators like those.", "against_photoemission": "This very pair wasn't compared. In the check's Al₀.₆₄Ti₀.₃₆O₁.₆₈ on GaN, the insulator's conduction edge over the channel's valence edge is 1.55 eV above one group's measured value, and the barrier for holes is 0.66 eV above one group's measured value. Nitrogen moves the valence edge, and this design may miss by another amount.", "quench_ps": 13.8, "partly_crystallised": false, "strongest_bragg_peak_of_the_cations": 0.215, "barriers_ev": {"electrons": null, "holes": 0.149}, "r2scan_gap_at_one_k_point_ev": 1.488, "largest_force_left_ev_angstrom": 0.083, "structure_from_learned_potential": {"lattice_angstrom": [[9.567, 5.524, 0.0], [-9.567, 5.524, 0.0], [0.0, 0.0, 46.717]], "sites_fractional": [["Ga", 0.9947, 0.4946, 0.6011], ["Ga", 0.1722, 0.8317, 0.5993], ["Ga", 0.0058, 0.998, 0.5977], ["Ga", 0.1699, 0.3361, 0.6003], ["Ga", 0.3352, 0.6641, 0.6023], ["Ga", 0.3377, 0.1688, 0.597], ["Ga", 0.5014, 0.5009, 0.6004], ["Ga", 0.669, 0.8285, 0.6007], ["Ga", 0.5036, 0.0015, 0.6012], ["Ga", 0.6663, 0.3319, 0.6002], ["Ga", 0.8327, 0.6594, 0.6003], ["Ga", 0.8389, 0.1651, 0.5997], ["N", 0.1648, 0.6608, 0.5878], ["N", 0.3375, 0.9997, 0.5855], ["N", 0.1674, 0.1687, 0.586], ["N", 0.3352, 0.5003, 0.5864], ["N", 0.504, 0.8327, 0.5877], ["N", 0.5029, 0.3363, 0.5857], ["N", 0.6689, 0.665, 0.5866], ["N", 0.8354, 0.9964, 0.587], ["N", 0.6716, 0.1656, 0.5876], ["N", 0.8334, 0.4959, 0.5857], ["N", 0.0013, 0.8281, 0.5869], ["N", 0.0018, 0.3324, 0.5866], ["Ga", 0.1665, 0.6652, 0.5455], ["Ga", 0.3343, 0.9997, 0.5443], ["Ga", 0.1668, 0.1678, 0.5443], ["Ga", 0.3338, 0.5005, 0.545], ["Ga", 0.5003, 0.8329, 0.5456], ["Ga", 0.5011, 0.3347, 0.5444], ["Ga", 0.6668, 0.6663, 0.5449], ["Ga", 0.8328, 0.9993, 0.5447], ["Ga", 0.667, 0.1664, 0.5453], ["Ga", 0.8336, 0.4994, 0.5447], ["Ga", 0.9999, 0.8317, 0.5448], ["Ga", 0.0004, 0.3337, 0.5449], ["N", 0.0, 0.5, 0.5313], ["N", 0.1667, 0.8333, 0.5313], ["N", 0.0, 0.0, 0.5313], ["N", 0.1667, 0.3333, 0.5313], ["N", 0.3333, 0.6667, 0.5313], ["N", 0.3333, 0.1667, 0.5313], ["N", 0.5, 0.5, 0.5313], ["N", 0.6667, 0.8333, 0.5313], ["N", 0.5, 0.0, 0.5313], ["N", 0.6667, 0.3333, 0.5313], ["N", 0.8333, 0.6667, 0.5313], ["N", 0.8333, 0.1667, 0.5313], ["Ga", 0.0, 0.5, 0.4894], ["Ga", 0.1667, 0.8333, 0.4894], ["Ga", 0.0, 0.0, 0.4894], ["Ga", 0.1667, 0.3333, 0.4894], ["Ga", 0.3333, 0.6667, 0.4894], ["Ga", 0.3333, 0.1667, 0.4894], ["Ga", 0.5, 0.5, 0.4894], ["Ga", 0.6667, 0.8333, 0.4894], ["Ga", 0.5, 0.0, 0.4894], ["Ga", 0.6667, 0.3333, 0.4894], ["Ga", 0.8333, 0.6667, 0.4894], ["Ga", 0.8333, 0.1667, 0.4894], ["N", 0.1667, 0.6667, 0.4757], ["N", 0.3333, 1.0, 0.4757], ["N", 0.1667, 0.1667, 0.4757], ["N", 0.3333, 0.5, 0.4757], ["N", 0.5, 0.8333, 0.4757], ["N", 0.5, 0.3333, 0.4757], ["N", 0.6667, 0.6667, 0.4757], ["N", 0.8333, 1.0, 0.4757], ["N", 0.6667, 0.1667, 0.4757], ["N", 0.8333, 0.5, 0.4757], ["N", 0.0, 0.8333, 0.4757], ["N", 1.0, 0.3333, 0.4757], ["Ga", 0.1667, 0.6667, 0.4338], ["Ga", 0.3333, 1.0, 0.4338], ["Ga", 0.1667, 0.1667, 0.4338], ["Ga", 0.3333, 0.5, 0.4338], ["Ga", 0.5, 0.8333, 0.4338], ["Ga", 0.5, 0.3333, 0.4338], ["Ga", 0.6667, 0.6667, 0.4338], ["Ga", 0.8333, 1.0, 0.4338], ["Ga", 0.6667, 0.1667, 0.4338], ["Ga", 0.8333, 0.5, 0.4338], ["Ga", 0.0, 0.8333, 0.4338], ["Ga", 1.0, 0.3333, 0.4338], ["N", 0.0, 0.5, 0.4201], ["N", 0.1667, 0.8333, 0.4201], ["N", 0.0, 0.0, 0.4201], ["N", 0.1667, 0.3333, 0.4201], ["N", 0.3333, 0.6667, 0.4201], ["N", 0.3333, 0.1667, 0.4201], ["N", 0.5, 0.5, 0.4201], ["N", 0.6667, 0.8333, 0.4201], ["N", 0.5, 0.0, 0.4201], ["N", 0.6667, 0.3333, 0.4201], ["N", 0.8333, 0.6667, 0.4201], ["N", 0.8333, 0.1667, 0.4201], ["Ga", 0.0, 0.5, 0.3782], ["Ga", 0.1667, 0.8333, 0.3782], ["Ga", 0.0, 0.0, 0.3782], ["Ga", 0.1667, 0.3333, 0.3782], ["Ga", 0.3333, 0.6667, 0.3782], ["Ga", 0.3333, 0.1667, 0.3782], ["Ga", 0.5, 0.5, 0.3782], ["Ga", 0.6667, 0.8333, 0.3782], ["Ga", 0.5, 0.0, 0.3782], ["Ga", 0.6667, 0.3333, 0.3782], ["Ga", 0.8333, 0.6667, 0.3782], ["Ga", 0.8333, 0.1667, 0.3782], ["N", 0.1667, 0.6667, 0.3645], ["N", 0.3333, 1.0, 0.3645], ["N", 0.1667, 0.1667, 0.3645], ["N", 0.3333, 0.5, 0.3645], ["N", 0.5, 0.8333, 0.3645], ["N", 0.5, 0.3333, 0.3645], ["N", 0.6667, 0.6667, 0.3645], ["N", 0.8333, 1.0, 0.3645], ["N", 0.6667, 0.1667, 0.3645], ["N", 0.8333, 0.5, 0.3645], ["N", 0.0, 0.8333, 0.3645], ["N", 1.0, 0.3333, 0.3645], ["H", 0.3333, 1.0, 0.3427], ["H", 0.1667, 0.1667, 0.3427], ["H", 0.3333, 0.5, 0.3427], ["H", 0.5, 0.8333, 0.3427], ["H", 0.6667, 0.6667, 0.3427], ["H", 0.6667, 0.1667, 0.3427], ["H", 0.8333, 0.5, 0.3427], ["H", 0.0, 0.8333, 0.3427], ["H", 1.0, 0.3333, 0.3427], ["Ga", 0.0003, 0.5051, 0.997], ["Ga", 0.1719, 0.8367, 0.0025], ["Ga", 0.0045, 0.0054, 0.9999], ["Ga", 0.1597, 0.3336, 0.0027], ["Ga", 0.3311, 0.6604, 0.9971], ["Ga", 0.3327, 0.174, 0.002], ["Ga", 0.5033, 0.5058, 0.0029], ["Ga", 0.6686, 0.8446, 0.0006], ["Ga", 0.5007, 0.0049, 0.0025], ["Ga", 0.6652, 0.3374, 0.9998], ["Ga", 0.8292, 0.6692, 0.0004], ["Ga", 0.8329, 0.1742, 0.9986], ["N", 0.1705, 0.668, 0.0126], ["N", 0.3343, 0.0062, 0.0148], ["N", 0.1654, 0.1687, 0.0152], ["N", 0.3316, 0.4997, 0.0139], ["N", 0.4949, 0.8311, 0.0126], ["N", 0.5003, 0.338, 0.0144], ["N", 0.6695, 0.677, 0.0145], ["N", 0.8382, 0.0074, 0.0129], ["N", 0.6661, 0.1707, 0.0147], ["N", 0.8347, 0.5068, 0.0133], ["N", 0.0004, 0.8346, 0.0129], ["N", 0.9961, 0.3389, 0.0144], ["Ga", 0.1669, 0.6652, 0.055], ["Ga", 0.3338, 0.001, 0.0564], ["Ga", 0.1664, 0.1666, 0.0565], ["Ga", 0.3328, 0.5004, 0.0558], ["Ga", 0.4986, 0.8319, 0.0553], ["Ga", 0.5008, 0.3337, 0.0561], ["Ga", 0.6679, 0.6685, 0.0562], ["Ga", 0.8344, 0.0018, 0.0552], ["Ga", 0.6676, 0.1679, 0.0559], ["Ga", 0.8343, 0.5008, 0.0551], ["Ga", 0.9995, 0.8333, 0.0555], ["Ga", 0.9985, 0.334, 0.0555], ["N", 0.0, 0.5, 0.0693], ["N", 0.1667, 0.8333, 0.0693], ["N", 0.0, 0.0, 0.0693], ["N", 0.1667, 0.3333, 0.0693], ["N", 0.3333, 0.6667, 0.0693], ["N", 0.3333, 0.1667, 0.0693], ["N", 0.5, 0.5, 0.0693], ["N", 0.6667, 0.8333, 0.0693], ["N", 0.5, 0.0, 0.0693], ["N", 0.6667, 0.3333, 0.0693], ["N", 0.8333, 0.6667, 0.0693], ["N", 0.8333, 0.1667, 0.0693], ["Ga", 0.0, 0.5, 0.1112], ["Ga", 0.1667, 0.8333, 0.1112], ["Ga", 0.0, 0.0, 0.1112], ["Ga", 0.1667, 0.3333, 0.1112], ["Ga", 0.3333, 0.6667, 0.1112], ["Ga", 0.3333, 0.1667, 0.1112], ["Ga", 0.5, 0.5, 0.1112], ["Ga", 0.6667, 0.8333, 0.1112], ["Ga", 0.5, 0.0, 0.1112], ["Ga", 0.6667, 0.3333, 0.1112], ["Ga", 0.8333, 0.6667, 0.1112], ["Ga", 0.8333, 0.1667, 0.1112], ["N", 0.1667, 0.6667, 0.1249], ["N", 0.3333, 1.0, 0.1249], ["N", 0.1667, 0.1667, 0.1249], ["N", 0.3333, 0.5, 0.1249], ["N", 0.5, 0.8333, 0.1249], ["N", 0.5, 0.3333, 0.1249], ["N", 0.6667, 0.6667, 0.1249], ["N", 0.8333, 1.0, 0.1249], ["N", 0.6667, 0.1667, 0.1249], ["N", 0.8333, 0.5, 0.1249], ["N", 0.0, 0.8333, 0.1249], ["N", 1.0, 0.3333, 0.1249], ["Ga", 0.1667, 0.6667, 0.1668], ["Ga", 0.3333, 1.0, 0.1668], ["Ga", 0.1667, 0.1667, 0.1668], ["Ga", 0.3333, 0.5, 0.1668], ["Ga", 0.5, 0.8333, 0.1668], ["Ga", 0.5, 0.3333, 0.1668], ["Ga", 0.6667, 0.6667, 0.1668], ["Ga", 0.8333, 1.0, 0.1668], ["Ga", 0.6667, 0.1667, 0.1668], ["Ga", 0.8333, 0.5, 0.1668], ["Ga", 0.0, 0.8333, 0.1668], ["Ga", 1.0, 0.3333, 0.1668], ["N", 0.0, 0.5, 0.1805], ["N", 0.1667, 0.8333, 0.1805], ["N", 0.0, 0.0, 0.1805], ["N", 0.1667, 0.3333, 0.1805], ["N", 0.3333, 0.6667, 0.1805], ["N", 0.3333, 0.1667, 0.1805], ["N", 0.5, 0.5, 0.1805], ["N", 0.6667, 0.8333, 0.1805], ["N", 0.5, 0.0, 0.1805], ["N", 0.6667, 0.3333, 0.1805], ["N", 0.8333, 0.6667, 0.1805], ["N", 0.8333, 0.1667, 0.1805], ["Ga", 0.0, 0.5, 0.2224], ["Ga", 0.1667, 0.8333, 0.2224], ["Ga", 0.0, 0.0, 0.2224], ["Ga", 0.1667, 0.3333, 0.2224], ["Ga", 0.3333, 0.6667, 0.2224], ["Ga", 0.3333, 0.1667, 0.2224], ["Ga", 0.5, 0.5, 0.2224], ["Ga", 0.6667, 0.8333, 0.2224], ["Ga", 0.5, 0.0, 0.2224], ["Ga", 0.6667, 0.3333, 0.2224], ["Ga", 0.8333, 0.6667, 0.2224], ["Ga", 0.8333, 0.1667, 0.2224], ["N", 0.1667, 0.6667, 0.2361], ["N", 0.3333, 1.0, 0.2361], ["N", 0.1667, 0.1667, 0.2361], ["N", 0.3333, 0.5, 0.2361], ["N", 0.5, 0.8333, 0.2361], ["N", 0.5, 0.3333, 0.2361], ["N", 0.6667, 0.6667, 0.2361], ["N", 0.8333, 1.0, 0.2361], ["N", 0.6667, 0.1667, 0.2361], ["N", 0.8333, 0.5, 0.2361], ["N", 0.0, 0.8333, 0.2361], ["N", 1.0, 0.3333, 0.2361], ["H", 0.3333, 1.0, 0.2579], ["H", 0.1667, 0.1667, 0.2579], ["H", 0.3333, 0.5, 0.2579], ["H", 0.5, 0.8333, 0.2579], ["H", 0.6667, 0.6667, 0.2579], ["H", 0.6667, 0.1667, 0.2579], ["H", 0.8333, 0.5, 0.2579], ["H", 0.0, 0.8333, 0.2579], ["H", 1.0, 0.3333, 0.2579], ["O", 0.8805, 0.7019, 0.8262], ["O", 0.4992, 0.9941, 0.6404], ["N", 0.9819, 0.1241, 0.7836], ["O", 0.0691, 0.0382, 0.735], ["Al", 0.5428, 0.6525, 0.8772], ["O", 0.3207, 0.5577, 0.6943], ["Ti", 0.8697, 0.9898, 0.655], ["N", 0.9963, 0.4982, 0.9567], ["O", 0.2728, 0.6694, 0.8342], ["O", 0.811, 0.6146, 0.6386], ["Al", 0.9606, 0.1558, 0.8579], ["O", 0.87, 0.486, 0.6954], ["O", 0.2103, 0.3389, 0.741], ["O", 0.6475, 0.3315, 0.6388], ["Al", 0.1231, 0.5378, 0.7777], ["Ti", 0.3562, 0.0554, 0.7111], ["Al", 0.6475, 0.0168, 0.9442], ["O", 0.3242, 0.1387, 0.8468], ["Al", 0.4022, 0.526, 0.939], ["O", 0.0618, 0.7532, 0.7216], ["O", 0.0423, 0.814, 0.9104], ["O", 0.7805, 0.8718, 0.7987], ["Al", 0.2851, 0.5113, 0.8296], ["O", 0.7295, 0.8995, 0.747], ["N", 0.1057, 0.4302, 0.9087], ["Al", 0.0017, 0.3331, 0.6553], ["O", 0.3257, 0.1698, 0.6359], ["Al", 0.9189, 0.8808, 0.8196], ["O", 0.8377, 0.3134, 0.9117], ["O", 0.2623, 0.5165, 0.7919], ["O", 0.3104, 0.9402, 0.81], ["O", 0.5294, 0.5545, 0.9648], ["Al", 0.9588, 0.4155, 0.8858], ["O", 0.3898, 0.213, 0.7274], ["N", 0.1875, 0.003, 0.6888], ["O", 0.3106, 0.3609, 0.9225], ["O", 0.5256, 0.1854, 0.7887], ["Ti", 0.8821, 0.6209, 0.7224], ["O", 0.3098, 0.0209, 0.9143], ["O", 0.1883, 0.8596, 0.9622], ["N", 0.8573, 0.7352, 0.6887], ["Al", 0.6636, 0.7089, 0.9468], ["Ti", 0.1559, 0.2961, 0.7837], ["O", 0.4102, 0.7611, 0.7368], ["O", 0.7229, 0.3106, 0.7406], ["Al", 0.1775, 0.4446, 0.7169], ["O", 0.8915, 0.1585, 0.6394], ["O", 0.0241, 0.3591, 0.7775], ["O", 0.6038, 0.7031, 0.6984], ["O", 0.8812, 0.5886, 0.7624], ["Al", 0.8643, 0.2014, 0.7761], ["Ti", 0.2515, 0.7643, 0.7347], ["Al", 0.1963, 0.1761, 0.8431], ["O", 0.9396, 0.441, 0.6401], ["O", 0.2056, 0.8637, 0.6385], ["O", 0.6034, 0.0091, 0.9095], ["O", 0.1314, 0.2941, 0.9643], ["Al", 0.3281, 0.7886, 0.8044], ["Ti", 0.3509, 0.822, 0.6577], ["O", 0.2831, 0.8159, 0.6956], ["O", 0.1395, 0.5566, 0.7379], ["O", 0.7165, 0.3954, 0.8326], ["O", 0.5251, 0.8804, 0.6812], ["Ti", 0.6982, 0.649, 0.6675], ["Al", 0.7542, 0.8255, 0.7163], ["Al", 0.1939, 0.0111, 0.6508], ["Al", 0.2296, 0.389, 0.8908], ["Al", 0.2181, 0.8592, 0.899], ["O", 0.6791, 0.069, 0.7728], ["O", 0.1869, 0.7241, 0.7779], ["O", 0.3194, 0.1633, 0.962], ["Al", 0.8115, 0.3542, 0.9464], ["O", 0.8044, 0.2529, 0.8086], ["O", 0.6413, 0.4702, 0.6797], ["O", 0.1366, 0.2319, 0.8725], ["O", 0.0356, 0.359, 0.6921], ["O", 0.4907, 0.5092, 0.64], ["Al", 0.6248, 0.9952, 0.8733], ["N", 0.3352, 0.6628, 0.6426], ["O", 0.0463, 0.0034, 0.9598], ["O", 0.9129, 0.5227, 0.8658], ["N", 0.0385, 0.889, 0.7885], ["O", 0.2914, 0.9552, 0.7489], ["O", 0.1664, 0.3718, 0.6398], ["Al", 0.1858, 0.1917, 0.9429], ["Al", 0.6476, 0.8946, 0.7801], ["Al", 0.5769, 0.0649, 0.6792], ["O", 0.309, 0.6052, 0.9563], ["O", 0.3015, 0.8714, 0.8665], ["O", 0.0082, 0.5454, 0.8082], ["Al", 0.3515, 0.0276, 0.949], ["O", 0.3442, 0.3445, 0.6779], ["Ti", 0.0243, 0.8955, 0.7071], ["O", 0.5264, 0.0539, 0.7193], ["O", 0.4734, 0.1541, 0.6784], ["O", 0.0145, 0.0394, 0.839], ["O", 0.6733, 0.359, 0.9615], ["Al", 0.2346, 0.1953, 0.74], ["O", 0.8574, 0.7799, 0.738], ["O", 0.5484, 0.6498, 0.9166], ["O", 0.8822, 0.2046, 0.7366], ["O", 0.7245, 0.8299, 0.6402], ["O", 0.2257, 0.3242, 0.8224], ["O", 0.4897, 0.8174, 0.7963], ["N", 0.3494, 0.5392, 0.8684], ["Ti", 0.4722, 0.3137, 0.6637], ["Ti", 0.9865, 0.2678, 0.935], ["Al", 0.7964, 0.4626, 0.6586], ["O", 0.6676, 0.611, 0.8663], ["Al", 0.2356, 0.002, 0.7826], ["O", 0.6643, 0.8624, 0.9596], ["Al", 0.4604, 0.7299, 0.7033], ["O", 0.8246, 0.7178, 0.9588], ["O", 0.2483, 0.1721, 0.7775], ["O", 0.8732, 0.9739, 0.6926], ["Al", 0.8934, 0.4069, 0.8308], ["Ti", 0.5878, 0.1517, 0.755], ["O", 0.4931, 0.0094, 0.9625], ["N", 0.808, 0.1785, 0.9587], ["Ti", 0.8464, 0.2989, 0.7121], ["O", 0.0279, 0.9951, 0.6386], ["Al", 0.3318, 0.4899, 0.6589], ["Al", 0.3338, 0.7194, 0.8705], ["Ti", 0.9249, 0.9555, 0.7657], ["Al", 0.635, 0.2201, 0.8187], ["Ti", 0.0172, 0.8342, 0.9463], ["Al", 0.375, 0.018, 0.8441], ["O", 0.2381, 0.7113, 0.907], ["O", 0.5595, 0.0837, 0.8464], ["O", 0.7524, 0.1938, 0.6815], ["O", 0.7933, 0.0437, 0.8654], ["O", 0.0311, 0.1496, 0.9209], ["Al", 0.7776, 0.559, 0.8513], ["O", 0.5233, 0.8059, 0.8697], ["Al", 0.1587, 0.5766, 0.934], ["Ti", 0.9802, 0.6878, 0.7922], ["O", 0.9714, 0.3294, 0.854]]}, "structure_after_r2scan": {"lattice_angstrom": [[9.567, 5.524, 0.0], [-9.567, 5.524, 0.0], [0.0, 0.0, 46.717]], "sites_fractional": [["Ga", 0.994, 0.4937, 0.6014], ["Ga", 0.1716, 0.8312, 0.5995], ["Ga", 0.0055, 0.9977, 0.5981], ["Ga", 0.1693, 0.3357, 0.6005], ["Ga", 0.3348, 0.6636, 0.6026], ["Ga", 0.3373, 0.1679, 0.5974], ["Ga", 0.5009, 0.5004, 0.6006], ["Ga", 0.669, 0.8285, 0.601], ["Ga", 0.5029, 0.0007, 0.6017], ["Ga", 0.6656, 0.331, 0.6006], ["Ga", 0.832, 0.6586, 0.6006], ["Ga", 0.8388, 0.1644, 0.6001], ["N", 0.1644, 0.6604, 0.5878], ["N", 0.3376, 0.9995, 0.5856], ["N", 0.1673, 0.1684, 0.5861], ["N", 0.3348, 0.4997, 0.5865], ["N", 0.5038, 0.8325, 0.5878], ["N", 0.5025, 0.3356, 0.5859], ["N", 0.6687, 0.6648, 0.5868], ["N", 0.8356, 0.9963, 0.587], ["N", 0.6713, 0.1648, 0.5878], ["N", 0.8329, 0.4951, 0.5859], ["N", 0.0009, 0.8277, 0.5871], ["N", 0.0013, 0.332, 0.5867], ["Ga", 0.1663, 0.6651, 0.5457], ["Ga", 0.3344, 0.9997, 0.5445], ["Ga", 0.1668, 0.1679, 0.5445], ["Ga", 0.3337, 0.5004, 0.5452], ["Ga", 0.5003, 0.8331, 0.5459], ["Ga", 0.501, 0.3347, 0.5447], ["Ga", 0.6668, 0.6663, 0.5452], ["Ga", 0.8329, 0.9993, 0.5449], ["Ga", 0.6669, 0.1663, 0.5456], ["Ga", 0.8335, 0.4993, 0.5449], ["Ga", 0.9999, 0.8316, 0.545], ["Ga", 0.0004, 0.3337, 0.5451], ["N", 0.0, 0.5, 0.5313], ["N", 0.1667, 0.8333, 0.5313], ["N", 0.0, 0.0, 0.5313], ["N", 0.1667, 0.3333, 0.5313], ["N", 0.3333, 0.6667, 0.5313], ["N", 0.3333, 0.1667, 0.5313], ["N", 0.5, 0.5, 0.5313], ["N", 0.6667, 0.8333, 0.5313], ["N", 0.5, 0.0, 0.5313], ["N", 0.6667, 0.3333, 0.5313], ["N", 0.8333, 0.6667, 0.5313], ["N", 0.8333, 0.1667, 0.5313], ["Ga", 0.0, 0.5, 0.4894], ["Ga", 0.1667, 0.8333, 0.4894], ["Ga", 0.0, 0.0, 0.4894], ["Ga", 0.1667, 0.3333, 0.4894], ["Ga", 0.3333, 0.6667, 0.4894], ["Ga", 0.3333, 0.1667, 0.4894], ["Ga", 0.5, 0.5, 0.4894], ["Ga", 0.6667, 0.8333, 0.4894], ["Ga", 0.5, 0.0, 0.4894], ["Ga", 0.6667, 0.3333, 0.4894], ["Ga", 0.8333, 0.6667, 0.4894], ["Ga", 0.8333, 0.1667, 0.4894], ["N", 0.1667, 0.6667, 0.4757], ["N", 0.3333, 1.0, 0.4757], ["N", 0.1667, 0.1667, 0.4757], ["N", 0.3333, 0.5, 0.4757], ["N", 0.5, 0.8333, 0.4757], ["N", 0.5, 0.3333, 0.4757], ["N", 0.6667, 0.6667, 0.4757], ["N", 0.8333, 1.0, 0.4757], ["N", 0.6667, 0.1667, 0.4757], ["N", 0.8333, 0.5, 0.4757], ["N", 0.0, 0.8333, 0.4757], ["N", 1.0, 0.3333, 0.4757], ["Ga", 0.1667, 0.6667, 0.4338], ["Ga", 0.3333, 1.0, 0.4338], ["Ga", 0.1667, 0.1667, 0.4338], ["Ga", 0.3333, 0.5, 0.4338], ["Ga", 0.5, 0.8333, 0.4338], ["Ga", 0.5, 0.3333, 0.4338], ["Ga", 0.6667, 0.6667, 0.4338], ["Ga", 0.8333, 1.0, 0.4338], ["Ga", 0.6667, 0.1667, 0.4338], ["Ga", 0.8333, 0.5, 0.4338], ["Ga", 0.0, 0.8333, 0.4338], ["Ga", 1.0, 0.3333, 0.4338], ["N", 0.0, 0.5, 0.4201], ["N", 0.1667, 0.8333, 0.4201], ["N", 0.0, 0.0, 0.4201], ["N", 0.1667, 0.3333, 0.4201], ["N", 0.3333, 0.6667, 0.4201], ["N", 0.3333, 0.1667, 0.4201], ["N", 0.5, 0.5, 0.4201], ["N", 0.6667, 0.8333, 0.4201], ["N", 0.5, 0.0, 0.4201], ["N", 0.6667, 0.3333, 0.4201], ["N", 0.8333, 0.6667, 0.4201], ["N", 0.8333, 0.1667, 0.4201], ["Ga", 0.0, 0.5, 0.3782], ["Ga", 0.1667, 0.8333, 0.3782], ["Ga", 0.0, 0.0, 0.3782], ["Ga", 0.1667, 0.3333, 0.3782], ["Ga", 0.3333, 0.6667, 0.3782], ["Ga", 0.3333, 0.1667, 0.3782], ["Ga", 0.5, 0.5, 0.3782], ["Ga", 0.6667, 0.8333, 0.3782], ["Ga", 0.5, 0.0, 0.3782], ["Ga", 0.6667, 0.3333, 0.3782], ["Ga", 0.8333, 0.6667, 0.3782], ["Ga", 0.8333, 0.1667, 0.3782], ["N", 0.1667, 0.6667, 0.3645], ["N", 0.3333, 1.0, 0.3645], ["N", 0.1667, 0.1667, 0.3645], ["N", 0.3333, 0.5, 0.3645], ["N", 0.5, 0.8333, 0.3645], ["N", 0.5, 0.3333, 0.3645], ["N", 0.6667, 0.6667, 0.3645], ["N", 0.8333, 1.0, 0.3645], ["N", 0.6667, 0.1667, 0.3645], ["N", 0.8333, 0.5, 0.3645], ["N", 0.0, 0.8333, 0.3645], ["N", 1.0, 0.3333, 0.3645], ["H", 0.3333, 1.0, 0.3427], ["H", 0.1667, 0.1667, 0.3427], ["H", 0.3333, 0.5, 0.3427], ["H", 0.5, 0.8333, 0.3427], ["H", 0.6667, 0.6667, 0.3427], ["H", 0.6667, 0.1667, 0.3427], ["H", 0.8333, 0.5, 0.3427], ["H", 0.0, 0.8333, 0.3427], ["H", 1.0, 0.3333, 0.3427], ["Ga", 0.9979, 0.5027, 0.9968], ["Ga", 0.1699, 0.8345, 0.0023], ["Ga", 0.0037, 0.004, 0.9998], ["Ga", 0.1578, 0.3317, 0.0025], ["Ga", 0.3291, 0.6585, 0.9968], ["Ga", 0.3314, 0.1726, 0.0019], ["Ga", 0.5014, 0.5046, 0.0027], ["Ga", 0.6668, 0.8429, 0.0003], ["Ga", 0.499, 0.0036, 0.0023], ["Ga", 0.6637, 0.336, 0.9996], ["Ga", 0.8275, 0.668, 0.0002], ["Ga", 0.8308, 0.1719, 0.9983], ["N", 0.1688, 0.6662, 0.0126], ["N", 0.3326, 0.0046, 0.0147], ["N", 0.1644, 0.1673, 0.0152], ["N", 0.3299, 0.4984, 0.0139], ["N", 0.4936, 0.83, 0.0126], ["N", 0.4989, 0.337, 0.0144], ["N", 0.6679, 0.6757, 0.0145], ["N", 0.8368, 0.0053, 0.0128], ["N", 0.6644, 0.1692, 0.0147], ["N", 0.8329, 0.5056, 0.0133], ["N", 0.9989, 0.8332, 0.0131], ["N", 0.9944, 0.3369, 0.0143], ["Ga", 0.1668, 0.6649, 0.0548], ["Ga", 0.3337, 0.0009, 0.0562], ["Ga", 0.1662, 0.1666, 0.0563], ["Ga", 0.3325, 0.5002, 0.0557], ["Ga", 0.4983, 0.8318, 0.0551], ["Ga", 0.5006, 0.3336, 0.0559], ["Ga", 0.6678, 0.6685, 0.056], ["Ga", 0.8343, 0.0017, 0.055], ["Ga", 0.6674, 0.1677, 0.0557], ["Ga", 0.834, 0.5007, 0.0549], ["Ga", 0.9993, 0.8331, 0.0555], ["Ga", 0.9982, 0.3338, 0.0554], ["N", 0.0, 0.5, 0.0693], ["N", 0.1667, 0.8333, 0.0693], ["N", 0.0, 0.0, 0.0693], ["N", 0.1667, 0.3333, 0.0693], ["N", 0.3333, 0.6667, 0.0693], ["N", 0.3333, 0.1667, 0.0693], ["N", 0.5, 0.5, 0.0693], ["N", 0.6667, 0.8333, 0.0693], ["N", 0.5, 0.0, 0.0693], ["N", 0.6667, 0.3333, 0.0693], ["N", 0.8333, 0.6667, 0.0693], ["N", 0.8333, 0.1667, 0.0693], ["Ga", 0.0, 0.5, 0.1112], ["Ga", 0.1667, 0.8333, 0.1112], ["Ga", 0.0, 0.0, 0.1112], ["Ga", 0.1667, 0.3333, 0.1112], ["Ga", 0.3333, 0.6667, 0.1112], ["Ga", 0.3333, 0.1667, 0.1112], ["Ga", 0.5, 0.5, 0.1112], ["Ga", 0.6667, 0.8333, 0.1112], ["Ga", 0.5, 0.0, 0.1112], ["Ga", 0.6667, 0.3333, 0.1112], ["Ga", 0.8333, 0.6667, 0.1112], ["Ga", 0.8333, 0.1667, 0.1112], ["N", 0.1667, 0.6667, 0.1249], ["N", 0.3333, 1.0, 0.1249], ["N", 0.1667, 0.1667, 0.1249], ["N", 0.3333, 0.5, 0.1249], ["N", 0.5, 0.8333, 0.1249], ["N", 0.5, 0.3333, 0.1249], ["N", 0.6667, 0.6667, 0.1249], ["N", 0.8333, 1.0, 0.1249], ["N", 0.6667, 0.1667, 0.1249], ["N", 0.8333, 0.5, 0.1249], ["N", 0.0, 0.8333, 0.1249], ["N", 1.0, 0.3333, 0.1249], ["Ga", 0.1667, 0.6667, 0.1668], ["Ga", 0.3333, 1.0, 0.1668], ["Ga", 0.1667, 0.1667, 0.1668], ["Ga", 0.3333, 0.5, 0.1668], ["Ga", 0.5, 0.8333, 0.1668], ["Ga", 0.5, 0.3333, 0.1668], ["Ga", 0.6667, 0.6667, 0.1668], ["Ga", 0.8333, 1.0, 0.1668], ["Ga", 0.6667, 0.1667, 0.1668], ["Ga", 0.8333, 0.5, 0.1668], ["Ga", 0.0, 0.8333, 0.1668], ["Ga", 1.0, 0.3333, 0.1668], ["N", 0.0, 0.5, 0.1805], ["N", 0.1667, 0.8333, 0.1805], ["N", 0.0, 0.0, 0.1805], ["N", 0.1667, 0.3333, 0.1805], ["N", 0.3333, 0.6667, 0.1805], ["N", 0.3333, 0.1667, 0.1805], ["N", 0.5, 0.5, 0.1805], ["N", 0.6667, 0.8333, 0.1805], ["N", 0.5, 0.0, 0.1805], ["N", 0.6667, 0.3333, 0.1805], ["N", 0.8333, 0.6667, 0.1805], ["N", 0.8333, 0.1667, 0.1805], ["Ga", 0.0, 0.5, 0.2224], ["Ga", 0.1667, 0.8333, 0.2224], ["Ga", 0.0, 0.0, 0.2224], ["Ga", 0.1667, 0.3333, 0.2224], ["Ga", 0.3333, 0.6667, 0.2224], ["Ga", 0.3333, 0.1667, 0.2224], ["Ga", 0.5, 0.5, 0.2224], ["Ga", 0.6667, 0.8333, 0.2224], ["Ga", 0.5, 0.0, 0.2224], ["Ga", 0.6667, 0.3333, 0.2224], ["Ga", 0.8333, 0.6667, 0.2224], ["Ga", 0.8333, 0.1667, 0.2224], ["N", 0.1667, 0.6667, 0.2361], ["N", 0.3333, 1.0, 0.2361], ["N", 0.1667, 0.1667, 0.2361], ["N", 0.3333, 0.5, 0.2361], ["N", 0.5, 0.8333, 0.2361], ["N", 0.5, 0.3333, 0.2361], ["N", 0.6667, 0.6667, 0.2361], ["N", 0.8333, 1.0, 0.2361], ["N", 0.6667, 0.1667, 0.2361], ["N", 0.8333, 0.5, 0.2361], ["N", 0.0, 0.8333, 0.2361], ["N", 1.0, 0.3333, 0.2361], ["H", 0.3333, 1.0, 0.2579], ["H", 0.1667, 0.1667, 0.2579], ["H", 0.3333, 0.5, 0.2579], ["H", 0.5, 0.8333, 0.2579], ["H", 0.6667, 0.6667, 0.2579], ["H", 0.6667, 0.1667, 0.2579], ["H", 0.8333, 0.5, 0.2579], ["H", 0.0, 0.8333, 0.2579], ["H", 1.0, 0.3333, 0.2579], ["O", 0.8748, 0.6955, 0.8267], ["O", 0.4968, 0.9913, 0.6408], ["N", 0.9763, 0.118, 0.7835], ["O", 0.0636, 0.0305, 0.7357], ["Al", 0.5362, 0.6469, 0.877], ["O", 0.3174, 0.5535, 0.6947], ["Ti", 0.8689, 0.9883, 0.6558], ["N", 0.9907, 0.4919, 0.9567], ["O", 0.2648, 0.6627, 0.8344], ["O", 0.8069, 0.6106, 0.6386], ["Al", 0.9537, 0.15, 0.8579], ["O", 0.8652, 0.4814, 0.6957], ["O", 0.2035, 0.3325, 0.7413], ["O", 0.645, 0.3287, 0.6391], ["Al", 0.1156, 0.5305, 0.778], ["Ti", 0.352, 0.0525, 0.7119], ["Al", 0.6421, 0.0131, 0.9438], ["O", 0.3163, 0.1314, 0.8474], ["Al", 0.3981, 0.5233, 0.9386], ["O", 0.0572, 0.7476, 0.7217], ["O", 0.0347, 0.8067, 0.9103], ["O", 0.7753, 0.8651, 0.7992], ["Al", 0.2781, 0.5052, 0.8298], ["O", 0.7243, 0.8914, 0.7475], ["N", 0.1006, 0.4249, 0.9088], ["Al", 0.0007, 0.3316, 0.6556], ["O", 0.3242, 0.1667, 0.6362], ["Al", 0.9132, 0.8739, 0.82], ["O", 0.8347, 0.308, 0.9119], ["O", 0.2557, 0.5097, 0.7921], ["O", 0.3061, 0.9343, 0.81], ["O", 0.5251, 0.5529, 0.9647], ["Al", 0.9537, 0.4105, 0.8857], ["O", 0.383, 0.2082, 0.7283], ["N", 0.1841, 0.9999, 0.6892], ["O", 0.3067, 0.3568, 0.9225], ["O", 0.5209, 0.181, 0.7889], ["Ti", 0.8773, 0.6153, 0.7231], ["O", 0.2972, 0.0152, 0.9146], ["O", 0.184, 0.8551, 0.9622], ["N", 0.8536, 0.7331, 0.6884], ["Al", 0.659, 0.7058, 0.9465], ["Ti", 0.1501, 0.2911, 0.7842], ["O", 0.4043, 0.7563, 0.7373], ["O", 0.7216, 0.3052, 0.7412], ["Al", 0.1743, 0.4404, 0.7172], ["O", 0.8914, 0.157, 0.6396], ["O", 0.0174, 0.3517, 0.7778], ["O", 0.5997, 0.7003, 0.6984], ["O", 0.8771, 0.5819, 0.7626], ["Al", 0.858, 0.1942, 0.7763], ["Ti", 0.2445, 0.7576, 0.735], ["Al", 0.1884, 0.1686, 0.8435], ["O", 0.9379, 0.439, 0.6403], ["O", 0.2048, 0.8624, 0.6385], ["O", 0.594, 0.0048, 0.9095], ["O", 0.1275, 0.2887, 0.9645], ["Al", 0.3224, 0.7818, 0.8046], ["Ti", 0.347, 0.818, 0.6582], ["O", 0.276, 0.8053, 0.6956], ["O", 0.1327, 0.5495, 0.7382], ["O", 0.7106, 0.3893, 0.8328], ["O", 0.5196, 0.8768, 0.6817], ["Ti", 0.6949, 0.6455, 0.6679], ["Al", 0.7502, 0.8204, 0.7165], ["Al", 0.1922, 0.0085, 0.6513], ["Al", 0.2241, 0.383, 0.8908], ["Al", 0.2115, 0.8536, 0.8988], ["O", 0.673, 0.0611, 0.773], ["O", 0.181, 0.7172, 0.7782], ["O", 0.3169, 0.1603, 0.9621], ["Al", 0.8055, 0.3483, 0.9462], ["O", 0.7983, 0.2462, 0.8089], ["O", 0.6385, 0.4667, 0.68], ["O", 0.1291, 0.2252, 0.8729], ["O", 0.0332, 0.3544, 0.6923], ["O", 0.4887, 0.5082, 0.6401], ["Al", 0.6177, 0.9897, 0.8733], ["N", 0.3331, 0.6601, 0.6428], ["O", 0.0445, 0.001, 0.96], ["O", 0.9068, 0.517, 0.8661], ["N", 0.0331, 0.8812, 0.7891], ["O", 0.2847, 0.9489, 0.7492], ["O", 0.165, 0.3703, 0.6399], ["Al", 0.1834, 0.1886, 0.9428], ["Al", 0.6418, 0.8867, 0.7806], ["Al", 0.5729, 0.0614, 0.6798], ["O", 0.3033, 0.6002, 0.9563], ["O", 0.296, 0.8663, 0.8667], ["O", 0.0018, 0.538, 0.8083], ["Al", 0.3465, 0.0234, 0.9487], ["O", 0.3421, 0.3421, 0.6778], ["Ti", 0.0209, 0.8905, 0.7074], ["O", 0.5216, 0.0505, 0.7197], ["O", 0.4687, 0.1497, 0.6789], ["O", 0.007, 0.0322, 0.8395], ["O", 0.6686, 0.3553, 0.9615], ["Al", 0.2269, 0.1884, 0.7408], ["O", 0.8534, 0.7739, 0.738], ["O", 0.5443, 0.6462, 0.9165], ["O", 0.876, 0.1957, 0.7366], ["O", 0.7235, 0.8314, 0.6404], ["O", 0.2169, 0.3176, 0.8231], ["O", 0.4837, 0.809, 0.7967], ["N", 0.3435, 0.5331, 0.8685], ["Ti", 0.47, 0.3099, 0.6641], ["Ti", 0.9827, 0.264, 0.935], ["Al", 0.7943, 0.46, 0.6589], ["O", 0.6616, 0.6055, 0.8664], ["Al", 0.2298, 0.9952, 0.783], ["O", 0.6603, 0.8594, 0.9595], ["Al", 0.4559, 0.7261, 0.7038], ["O", 0.8214, 0.717, 0.9589], ["O", 0.2419, 0.1652, 0.7782], ["O", 0.8693, 0.9715, 0.6933], ["Al", 0.8871, 0.4004, 0.831], ["Ti", 0.5845, 0.147, 0.7554], ["O", 0.4881, 0.0059, 0.9624], ["N", 0.8019, 0.1743, 0.9586], ["Ti", 0.8443, 0.2939, 0.7125], ["O", 0.0269, 0.9938, 0.6388], ["Al", 0.3304, 0.4885, 0.6592], ["Al", 0.3276, 0.7132, 0.8704], ["Ti", 0.9184, 0.9492, 0.7659], ["Al", 0.6298, 0.2147, 0.8188], ["Ti", 0.0137, 0.8312, 0.946], ["Al", 0.3691, 0.0126, 0.8441], ["O", 0.2314, 0.7063, 0.9072], ["O", 0.5535, 0.0786, 0.8467], ["O", 0.7488, 0.1901, 0.6818], ["O", 0.7873, 0.0398, 0.8664], ["O", 0.0268, 0.1447, 0.9214], ["Al", 0.7714, 0.5525, 0.8515], ["O", 0.5169, 0.8007, 0.8699], ["Al", 0.1525, 0.5717, 0.934], ["Ti", 0.9743, 0.6815, 0.7927], ["O", 0.9655, 0.3234, 0.8542]]}, "definitions": "The barrier for holes is the channel's valence edge less the insulator's, and that for electrons is the insulator's conduction edge less the channel's. By our own rule, the glass's valence edge passes over one filled level for every 20 anions, which in oxides usually puts it 0.2 to 0.7 eV under the highest, and with nitrogen can put it further. Its conduction edge passes over up to as many empty levels that are spread over fewer than ten atoms.", "run_times": ["r²SCAN and HSE06 on the channel's crystal (4 atoms): 11 s on 16 vCPUs (Intel Xeon).", "melt, quench and vibrations of the glass with PET-MAD, 6 runs (121 atoms): 2,040 to 2,513 s each on 4 vCPUs (AMD EPYC).", "r²SCAN relaxation of the glass in the DFT code, 6 runs (121 atoms): 172 to 491 s each on 16 vCPUs (AMD EPYC, Intel Xeon).", "levels of the glass in the DFT code, once with HSE06 and twice with dielectric-dependent PBE0, 6 runs (121 atoms): 249 to 931 s each on 16 vCPUs (AMD EPYC, Intel Xeon).", "melt and quench of the insulator on the channel with PET-MAD, 10 runs (305 atoms): 1,387 to 2,086 s each on 16 vCPUs (AMD EPYC, Intel Xeon).", "r²SCAN relaxation of the stack in the DFT code, 10 runs (395 atoms): 350 to 659 s each on 16 vCPUs (AMD EPYC, Intel Xeon)."]}